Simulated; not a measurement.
{"formula": "HfTiFeCo", "space_group": "F-43m", "property": "optical response and colour of a metal", "method": {"name": "r²SCAN", "program": "dft", "known_error": "In our tests on 21 metals, its reflectance near 633 nm missed the measured one by 4 percentage points in the median, but by 19 to 28 in copper, TiN and AuAl₂, and in an earlier test by 38 in VN."}, "notes": ["The spectrum is that of independent particles, without local fields or spin–orbit coupling. The free electrons' damping isn't calculated, but taken as 0.1 eV. The transitions between bands are smeared by 0.1 eV, and their lifetimes, which would smooth peaks and dips, are left out.", "A reflectance is a flat surface's at normal incidence, and the colour is that of its mirror reflection in daylight. They and ε are means over polarisations. The film is free-standing and has that mean ε, and the sunlight is AM1.5G. The sphere is far smaller than the wavelength, and a value for a range is a mean over photon energy.", "These are the figures of the magnetic order that is given, and can change much with that order. The plasma energy and colour can be far off if the moments are false.", "The lowest plasmon is taken as the first energy at which ε₁ rises through zero with an ε₂ under 2, or under 5 if that zero is sharp. The strongest peak of energy loss can lie far higher. Over 8 eV ε₁ often grazes zero, so the plasmon can be many eV wide, and another zero could have counted. Its energy hasn't been tested against measurement.", "The remaining notes are on the crystal's structure and ground state.", "r²SCAN puts the magnetic metals Cr, Fe and Co too low in energy beside many of their compounds, so one that has been made can seem unstable, most of all where that element is among its competing phases.", "r²SCAN can give a metal moments that are too large, or that the real one lacks, and can choose the wrong order."], "structure": {"cell": {"a": 6.148}, "sites": [["Hf", "4a", 0, 0, 0], ["Ti", "4b", 0.5, 0.5, 0.5], ["Fe", "4c", 0.25, 0.25, 0.25], ["Co", "4d", 0.75, 0.75, 0.75]], "relaxed_in": "r²SCAN", "starting_structure": "a calculated one from the Alexandria database"}, "values": {"unscreened_plasma_energy_of_free_electrons_eV": 4.43, "lowest_plasmon_eV": 15.23, "interband_onset_eV": null, "reflectance_percent": {"450 nm": 55, "550 nm": 53, "633 nm": 52, "650 nm": 53}, "permittivity_at_633_nm": {"ε1": 8.2, "ε2": 24}, "interband_ε2": {"0.5 eV": 34, "0.75 eV": 14, "1 eV": 16, "1.25 eV": 16, "1.5 eV": 19, "2 eV": 23, "3 eV": 17, "5 eV": 11}, "colour_CIELAB": {"L*": 78, "a*": 0, "b*": -2, "C*": 2}, "sunlight_absorbed_by_an_opaque_piece_percent": 46, "daylight_through_a_10_nm_film_percent": 19, "absorption_of_a_small_sphere_in_water_um2_per_um3": {"400 to 700 nm": 11, "700 to 1350 nm": 5.4}, "mean_interband_ε2_from_800_to_2500_nm": 17}, "ground_state": {"method": "r²SCAN", "program": "dft", "energy_above_hull_meV_per_atom": 48, "magnetic_order": "ferrimagnetic"}, "notes_on_the_results": {"notes": ["The mean ε₁ first rises through zero at 0.99 eV, but with an ε₂ of 18 that is too damped to count as a plasmon. The lowest zero that is sharp, or has little loss, is the plasmon at 15.23 eV.", "Up to 8 eV, the mean ε₂ of the transitions between bands has a local peak of 24 at 1.8 eV. It is already over 1 at 0.3 eV, the lowest energy that is looked at, so no onset is given. A clear window, in which it stays under 1 just above the plasmon, is looked for only where the plasmon lies under 5 eV.", "Between 0.5 and 5 eV, a small sphere of it in water absorbs with its most prominent peak at 1.16 eV, where its cross-section for each volume is 5.9 μm² per μm³ and ε is 4.4 + 17i. By 5 eV that cross-section has risen further, to 46. The sphere's plasmon needs ε₁ near −3.5 and a small ε₂."]}, "run_times": {"this_property": ["r²SCAN single point with independent-particle optics (4 atoms, 15×15×15 k-mesh, 76 bands, k·p interpolation between the k-points, spin-polarised): 1.7 min on 4 vCPUs (AMD EPYC)."]}}